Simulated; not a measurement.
{"formula": "WSi2", "space_group": "I4/mmm", "property": "relaxed structure and ground state", "method": {"name": "PBE+D3", "program": "dft", "in_general": "The crystal is relaxed with density functional theory in a plane-wave PAW code, using PBE+D3, with spin. That is PBE, a GGA functional, with the D3(BJ) correction for dispersion forces. DFT starts from a learned potential's guess (PET-MAD or PET-OMat) where that lies near the starting structure, and from the starting structure too where the guess goes far. A few collinear magnetic orders are tried wherever a moment survives, and the relaxation keeps the starting symmetry unless such an order lowers it. All this is at 0 K, for perfectly ordered crystals, without zero-point energy, spin–orbit coupling or a Hubbard U."}, "structure": {"cell": {"a": 3.193, "c": 7.797}, "sites": [["W", "2a", 0, 0, 0], ["Si", "4e", 0, 0, 0.3341]], "relaxed_in": "PBE+D3", "starting_structure": "a measured one from the Crystallography Open Database", "before_relaxation": {"space_group": "I4/mmm", "cell": {"a": 3.214, "c": 7.83}, "sites": [["W", "2a", 0, 0, 0], ["Si", "4e", 0, 0, 0.3347]]}}, "values": {"volume_Å3_per_atom": 13.25, "density_g_per_cm3": 10.03, "formation_energy_eV_per_atom": -0.474, "band_gap_eV": 0.0, "magnetic_order": "none"}, "measured": ["Measured at an unlisted temperature: a = 3.214 Å and c = 7.830 Å (Materials Research Society Symposia Proceedings 646 N4.3.1, 2001; COD 1532195). The relaxed volume is 1.7% smaller. In the measured cell, the relaxed fractional coordinates put every atom within 0.01 Å of its measured place."], "notes_on_the_results": {"notes": ["Relaxed WSi₂: space group I4/mmm, 3 atoms in the primitive cell, 13.25 Å³ per atom, 10.03 g/cm³", "Neighbours: W has 10 Si (8 at 2.60 and 2 at 2.61 Å) and 4 W at 3.19 Å. Si has 5 Si (1 at 2.59 and 4 at 2.61 Å) and 5 W (4 at 2.60 and 1 at 2.61 Å).", "Formation energy: −0.474 eV per atom, from bcc W (space group Im-3m) and Si (space group Fd-3m).", "Magnetism: no moments. No lower state came from starting with parallel spins.", "Band gap (PBE+D3): none, so it is a metal. Its electrons could fill whole bands, but these overlap the next by at least 1.34 eV. The density of states at the Fermi level, averaged over about 0.1 eV, is 0.07 per eV per atom."]}, "run_times": {"this_calculation": ["PBE+D3 single point, 4 runs (3 atoms): from 1 s (864 k-points, light settings) to 4 s (864 k-points, spin-polarised, light settings) on 4 vCPUs (AMD EPYC), summing to 10 s.", "PBE+D3 relaxation, 2 runs (3 atoms): 7 s (972 k-points, 5 steps) and 12 s (5,400 k-points, 4 steps) on 4 vCPUs (AMD EPYC).", "PBE+D3 single point with band energies (3 atoms, 1,125 k-points, bands at 460 k-points): 3 s on 4 vCPUs (AMD EPYC).", "s-dftd3, D3 dispersion energies at several volumes (3 atoms): 1 s on 4 vCPUs (AMD EPYC).", "Together these used 2.2 vCPU-minutes."]}}